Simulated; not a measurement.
{"formula": "La6As5S", "space_group": "C2/m", "property": "relaxed structure and formation energy", "method": {"name": "r²SCAN+rVV10", "program": "dft"}, "notes": ["A learned potential took the relaxation's first steps, and DFT finished it. No distortion of lower symmetry was looked for, except any that an order of spins or orbitals brings, so the crystal may be unstable against one.", "The hull is built from a list of measured and predicted phases of these elements, in the same method. Most of those were relaxed by a learned potential and then loosely by DFT, which in a few left the potential's cell as it was.", "The states at the Fermi level are averaged over about 0.1 eV.", "A label such as La1 counts that element's sites, in the structure's order.", "The formation energy is relative to double hcp La, grey As and orthorhombic S₈.", "Our list of phases has no other structure of this formula, so none was compared."], "values": {"formation_energy_eV_per_atom": -1.967, "energy_above_hull_meV_per_atom": 0, "cohesive_energy_eV_per_atom": 5.61, "band_gap_eV": 0.0, "states_at_fermi_level_per_eV_per_atom": 0.21, "unenhanced_sommerfeld_coefficient_mJ_per_K2_per_mol_of_atoms": 0.49, "density_g_per_cm3": 5.97, "volume_Å3_per_atom": 28.73, "magnetic_order": "none", "dimensions_of_bonding": 3, "is_polar": false, "nearest_neighbours_Å": {"La–As": 3.06, "La–S": 3.06}, "neighbours": {"La1": "5 As (3 at 3.06 and 2 at 3.07 Å) and 1 S at 3.06 Å [LaAs₅S octahedron]", "La2": "5 As at 3.06 Å and 1 S at 3.06 Å [LaAs₅S octahedron]", "As1": "6 La at 3.06 Å", "As2": "6 La at 3.06 Å", "As3": "6 La (4 at 3.06 and 2 at 3.07 Å)", "S": "6 La at 3.06 Å"}, "lowest_mixture_of_other_formulas": [{"formula": "La5As4S", "space_group": "Immm", "share_of_atoms": 0.833, "formation_energy_eV_per_atom": -1.985, "structure_is_from": "Alexandria"}, {"formula": "LaAs", "space_group": "Fm-3m", "share_of_atoms": 0.167, "formation_energy_eV_per_atom": -1.834, "structure_is_from": "the Materials Project"}], "energy_above_that_mixture_meV_per_atom": -7}, "structure": {"cell": {"a": 7.501, "b": 12.998, "c": 7.501, "beta": 109.46}, "sites": [["La", "4i", 0.2504, 0, 0.7504], ["La", "8j", 0.2499, 0.3335, 0.7501], ["As", "2a", 0, 0, 0], ["As", "4g", 0, 0.3332, 0], ["As", "4h", 0, 0.1668, 0.5], ["S", "2d", 0, 0.5, 0.5]], "relaxed_in": "r²SCAN+rVV10", "before_relaxation": {"source": "a calculated one from the Alexandria database", "space_group": "C2/m", "cell": {"a": 7.524, "b": 13.03, "c": 7.528, "beta": 109.46}, "sites": [["La", "4i", 0.2509, 0, 0.7504], ["La", "8j", 0.2496, 0.3337, 0.7498], ["As", "2a", 0, 0, 0], ["As", "4g", 0, 0.3329, 0], ["As", "4h", 0, 0.1667, 0.5], ["S", "2d", 0, 0.5, 0.5]]}}, "notes_on_the_results": {"notes": ["Through its 5 As and 1 S, each La shares edges with 12 La, and corners with 6 La (La–As/S–La 180°).", "The relaxed crystal is itself among the listed phases, one from Alexandria.", "No lower state came from starting with parallel spins."], "on_the_method": {"known_error": "On compounds with a large volume per atom in our tests, it missed measured formation enthalpies by 0.06 eV per atom and volumes by 1.7% on average. Its competing phases and elements may have used any of our builds. Put on one zero, their energies agreed within 0.13 meV per atom in nine of ten, but about one magnetic run in fifty ended in another state."}}, "run_times": {"relaxation_and_ground_state": ["The learned potential PET-MAD, first guess at the structure, which DFT may not use (12 atoms): 14 s on 4 vCPUs (AMD EPYC).", "r²SCAN+rVV10 single point (12 atoms, 3×3×3 k-mesh, spin-polarised): 22 s on 4 vCPUs (AMD EPYC).", "r²SCAN+rVV10 single point, 4 runs (12 atoms): from 8 s (96 k-points, light settings) to 23 s (294 k-points) on 16 vCPUs (AMD EPYC), summing to 53 s.", "r²SCAN+rVV10 relaxation (12 atoms, 5×5×5 k-mesh, 4 steps): 18 s on 16 vCPUs (AMD EPYC).", "r²SCAN+rVV10 single point with band energies (12 atoms, 135 k-points, bands at 211 k-points): 24 s on 16 vCPUs (AMD EPYC).", "Together these used 28 vCPU-minutes."]}}